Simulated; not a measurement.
{"material": "amorphous Si₉₄Sc₆ oxide", "family": "silicate, aluminate and oxynitride glasses", "design": {"Al": 0, "Mg": 0, "Sr": 0, "La": 0, "Y": 0, "Sc": 6, "Ta": 0, "Ti": 0, "nitrogen": 0}, "nominal_atomic_percent": {"Si": 31.65, "Sc": 2.02, "O": 66.33}, "method": "A learned potential (a NEP fitted to r²SCAN) cooled 16 melts of about 400 atoms from 4152 K at 7 K/ps in LAMMPS. Anions were kept from pairing in the melts, and any percentage of N in the name is of the anions. The densities and neighbours are the potential's, at 300 K, over the 16 that stayed amorphous. The mean coordination counts the anions around a cation, which lie within 2.75 Å of Sc and 2.1 Å of Si. The neighbours are counted in the same way. The rest are means over small cells, which the potential quenched faster. r²SCAN in the DFT code relaxed the atoms without spin, in a cell whose volume the potential had set, and HSE06 was run on the result. A gap lies between a cell's highest filled and lowest empty levels at Γ, so tail and defect states count. The formation energy is from the elements' crystals and O₂ and N₂ molecules, with no correction. The quench is many orders of magnitude faster than any real melt's, and the glass has no hydrogen or pores, so a deposited film may be denser or lighter. This composition may crystallise or unmix when it is really melted.", "check_against_measurements": {"summary": "This method's density was compared with 56 measurements on bulk silicate, aluminate and oxynitride glasses, of which 23 were new after the potential's last refit. It was 4% low on average and 11% low at worst, in the only glass with Ta, and a change between two glasses was off by 3.7% (root mean square). Only one glass had Ti, and every one with nitrogen also had Mg, Sr, Sc, Y or La. The number density is the same quantity over the known mean mass, so it has the same errors. No deposited film was compared, and nor was any gap, formation energy or coordination number.", "properties": {"density": {"bar": "met", "least_change_taken_as_resolved": "8%"}, "number density": {"bar": "met", "least_change_taken_as_resolved": "8%"}}}, "density_g_per_cm3": {"mean": 2.231, "standard_error": 0.01}, "atoms_per_nm3": {"mean": 65.833, "standard_error": 0.291}, "mean_coordination": {"mean": 4.048, "standard_error": 0.004}, "formation_energy_ev_per_atom": {"mean": -2.951, "standard_error": 0.005}, "r2scan_gap_ev": {"mean": 5.111, "standard_error": 0.121}, "hse06_gap_ev": {"mean": 6.325, "standard_error": 0.14}, "each_glass_density_g_per_cm3": [2.224, 2.261, 2.255, 2.189, 2.305, 2.257, 2.217, 2.208, 2.278, 2.203, 2.169, 2.234, 2.187, 2.181, 2.254, 2.269], "neighbours": {"Sc": {"O": {"number": 4.805, "distance_angstrom": 2.115}}, "Si": {"O": {"number": 4.0, "distance_angstrom": 1.625}}}, "small_cells": {"asked": 6, "relaxed": 6, "with_hse06": 6, "whose_relaxation_ended_early": 0, "with_crystalline_order": 0}, "run_times": ["a learned potential's quench at 7 K/ps in LAMMPS, 4 melts to a run, 4 runs (401 atoms): 4,031 to 5,306 s each on 4 vCPUs (AMD EPYC).", "a learned potential's quench of 6 small cells in LAMMPS (80 atoms): 195 s on 4 vCPUs (Intel Xeon).", "r²SCAN relaxation, 6 runs (80 atoms): 28 to 88 s each on 16 vCPUs (AMD EPYC, Intel Xeon).", "r²SCAN single point, 6 runs (80 atoms): 7 to 12 s each on 16 vCPUs (AMD EPYC).", "HSE06 single point, 6 runs (80 atoms): 12 to 21 s each on 16 vCPUs (AMD EPYC)."]}